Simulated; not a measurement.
{"formula": "AcCmV2O8", "space_group": "I-4m2", "property": "electric field gradients and quadrupole couplings", "method": {"name": "r²SCAN", "program": "dft", "known_error": "In our tests on 74 crystals, none a known magnet or with a U, 83 quadrupole couplings lay typically 10% from the measured ones, but small ones can be far off, and in four salts with nearly degenerate d orbitals Fe's Mössbauer splittings were mostly 1.6 to 3 times too large."}, "notes": ["The gradients are for atoms at rest. Vzz is the tensor's principal value of largest size. A coupling is the size of eQVzz/h, for the isotope's tabulated quadrupole moment Q (Stone, IAEA, INDC(NDS)-0833, 2021). A site's number counts its element's sites in the structure's order.", "Spin–orbit coupling is left out, which can move the gradients at and beside Cm. In our tests it moved some heavy elements' by next to nothing, and Bi's in Bi₂Se₃ by over half.", "We haven't compared a gradient at Ac with measurement, so the known error doesn't cover it.", "The gradients are those of the magnetic state, whose order, uneven filling of the orbitals or slight distortion can give a site a gradient or an asymmetry that the structure's symmetry forbids. Where it makes a site's atoms differ, the largest is given. An NQR line leaves out the hyperfine field of that order, which would split it.", "The remaining notes are on the crystal's structure and ground state.", "Nearly all the compounds of Cm from which the hull is built are copies of like elements' compounds, so a missing competing phase is likelier than usual.", "The gap in r²SCAN is typically 20 to 30% too narrow, by our tests.", "With spin–orbit coupling a gap in r²SCAN is usually too narrow, so it needn't be nearer the real one than the gap without.", "r²SCAN can choose the wrong magnetic order, or give one to a crystal that really has none."], "caution": "The crystal's structure or ground state is in some doubt; see the notes after the results.", "values": {"sites": {"Ac": {"Vzz_1e21_V_per_m2": 4.82, "asymmetry": 0.0}, "Cm": {"Vzz_1e21_V_per_m2": null}, "V1": {"Vzz_1e21_V_per_m2": -2.39, "asymmetry": 0.0, "Vzz_axis": "along c", "isotope": "51V", "quadrupole_coupling_size_MHz": 3.01, "highest_NQR_line_MHz": 0.644}, "V2": {"Vzz_1e21_V_per_m2": -6.12, "asymmetry": 0.0, "Vzz_axis": "along c", "isotope": "51V", "quadrupole_coupling_size_MHz": 7.7, "highest_NQR_line_MHz": 1.65}, "O1": {"Vzz_1e21_V_per_m2": 2.35, "asymmetry": 0.35, "isotope": "17O", "quadrupole_coupling_size_MHz": 1.46, "highest_NQR_line_MHz": 0.427}, "O2": {"Vzz_1e21_V_per_m2": 2.15, "asymmetry": 0.33, "isotope": "17O", "quadrupole_coupling_size_MHz": 1.33, "highest_NQR_line_MHz": 0.39}}}, "structure": {"cell": {"a": 7.476, "c": 6.564}, "sites": [["Ac", "2a", 0, 0, 0], ["Cm", "2c", 0, 0.5, 0.25], ["V", "2b", 0, 0, 0.5], ["V", "2d", 0, 0.5, 0.75], ["O", "8i", 0.1816, 0, 0.6601], ["O", "8i", 0.3272, 0, 0.0794]], "relaxed_in": "r²SCAN", "starting_structure": "a guess, made by putting other elements into another crystal's structure, with its cell estimated from like compounds, by learned potentials and a fit to DFT's volumes"}, "ground_state": {"method": "r²SCAN", "program": "dft", "energy_above_hull_meV_per_atom": 19, "magnetic_order": "ferromagnetic", "kind_of_order_is_decided_in_this_method": false}, "notes_on_the_results": {"notes": ["In 10²¹ V/m², Vzz comes out as −2.97 (asymmetry 0.00) at Cm. That isn't given as a value, since the f shell may be partly filled, and this calculation can't be relied on for which of its orbitals are filled.", "By Löwdin's projections, V1's d orbitals hold 3.27 electrons, and dxy + dx²−y² − (dxz + dyz)/2 − dz² is −0.02, with z along the axis of Vzz; V2's d orbitals hold 3.26 electrons, and dxy + dx²−y² − (dxz + dyz)/2 − dz² is −0.05, with z along the axis of Vzz. These counts move charge from anions to cations, so they compare only between sites with like neighbours, and to about 0.03 electron. A positive imbalance makes Vzz more positive, but uneven p orbitals, which aren't counted, often outweigh it.", "The remaining notes are on the crystal's structure and ground state.", "The magnetic order is undecided, since the lowest states are too close to rank with confidence.", "The gap depends on the order: in r²SCAN and on the same k-points, another state, with opposed spins and no net moment, has a gap that is 0.17 eV wider."]}, "run_times": {"this_property": ["r²SCAN single point with electric field gradients (12 atoms, 256 k-points, spin-polarised): 1.7 min on 4 vCPUs (Intel Xeon).", "r²SCAN single point (12 atoms, 256 k-points, spin-polarised): 1.8 min on 4 vCPUs (Intel Xeon).", "Together these used 14 vCPU-minutes."]}}